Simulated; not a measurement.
{"formula": "CuHg2AlTe4", "space_group": "Pmn2_1", "property": "point defect", "of": {"defect": "Cu on Hg's site"}, "method": {"name": "r²SCAN+rVV10 supercell at one k-point, searched from several starting structures in PBEsol, corrected for its size, and set against HSE06's band edges", "program": "VASP 6.6.1, with our DFT code for the band edges and the permittivity, and pydefect 0.10.1 for the correction"}, "notes": ["Where Cu has a partly filled d or f shell, its levels are less sure, since r²SCAN misplaces such a shell.", "Only the nearest neighbours are listed, so longer bonds may be left out.", "The remaining notes are on the crystal's structure and ground state.", "The ground state's two gaps alone don't show whether spin–orbit coupling has inverted the bands.", "r²SCAN+rVV10 puts Cu's and Ag's filled d levels too high, so such a compound's gap is typically 0.6 to 1.1 eV too narrow, and can close.", "With spin–orbit coupling a gap in r²SCAN+rVV10 is usually too narrow, unless the bands are inverted, so it needn't be nearer the real one than the gap without."], "caution": "Some of these results are doubtful; see the notes after them.", "values": {"host_band_gap_eV": 1.01, "stable_charges": [0, -1], "transition_levels": [{"charges": "0/-1", "above_valence_band_eV": 0.03, "below_conduction_band_eV": 0.98, "kind": "shallow acceptor"}], "formation_energy_with_fermi_level_at_valence_band_top_eV": {"0": 0.43, "-1": 0.46}, "formation_energy_with_fermi_level_in_mid_gap_eV": -0.04, "growth_for_these_energies": {"favours_the_defect": "most", "chemical_potentials_from_elements_at_0_K_eV": {"Cu": -0.14, "Hg": -0.32}, "in_equilibrium_with": ["the phases into which the crystal would decompose, in its place", "solid HgTe from the Materials Project", "solid CuTe from the Materials Project"]}, "opposite_growth": {"chemical_potentials_from_elements_at_0_K_eV": {"Cu": 0.0, "Hg": 0.0}, "in_equilibrium_with": ["the phases into which the crystal would decompose, in its place", "elemental Cu", "solid CuAlTe₂ from the Materials Project", "solid HgAl₂Te₄ from the Materials Project"], "adds_to_formation_energy_eV": 0.18}}, "structure": {"cell": {"a": 8.758, "b": 7.67, "c": 7.291}, "sites": [["Cu", "2a", 0, 0.1577, 0], ["Hg", "4b", 0.2475, 0.3282, 0.4918], ["Al", "2a", 0, 0.8324, 0.4999], ["Te", "2a", 0, 0.1446, 0.6475], ["Te", "2a", 0, 0.8524, 0.1398], ["Te", "4b", 0.244, 0.3191, 0.1053]], "relaxed_in": "r²SCAN+rVV10", "starting_structure": "a calculated one from the Alexandria database"}, "ground_state": {"method": "r²SCAN+rVV10", "program": "our DFT code", "energy_above_hull_meV_per_atom": 7, "magnetic_order": "none"}, "notes_on_the_results": {"notes": ["Charges from +1 to −3 were calculated, in a supercell of 48 atoms whose images lie 10.6 Å apart. There, at one mean-value k-point, away from Γ, VASP relaxed 15 defect structures with PBEsol, and then, with r²SCAN+rVV10, the best at each charge that the defect held. A relaxation stops, often at its first step in the second functional, once it is predicted to gain under 4 meV more in the first or 8 meV in the second, and that gain is counted. One that runs out of steps may have up to 50 meV left. The size correction (after Kumagai and Oba) uses a static permittivity of 13.6 to 15.5 by axis, from our DFT code's perturbation theory with r²SCAN. That functional gives this crystal a direct gap of only 0.54 eV, so the permittivity is a rough one, from a coarse k-mesh that avoids the points of high symmetry.", "Aligned by the mean electrostatic potential, HSE06's valence-band top lies 0.31 eV below r²SCAN+rVV10's, and its conduction-band bottom 0.18 eV above r²SCAN+rVV10's, whose gap is 0.52 eV with the supercell's settings. These values leave out spin–orbit coupling, which narrows the ground state's gap by 0.19 eV. Unless it is said below, a deep level stays put while those edges move, so its depth changes by that edge's shift.", "The level (0/−1) is shallow: no deeper state of its hole was found by a search that began in PBEsol, and a hydrogen-like model with a calculated band mass of 0.52 free-electron masses binds it by roughly 0.033 eV.", "At a charge of −1, it has 4 Te at 2.59 Å, where Hg had 4 Te at 2.82 Å.", "These energies put the crystal 7 meV per atom above its competing phases of other formulas, which is within the functional's error, so it is taken as level with them, which narrows the chemical potentials' range or fixes them.", "With the Fermi level less than 0.55 eV below the conduction-band bottom its energy is below zero, so it would form until it had pushed the Fermi level back."], "on_the_method": {"known_error": "This sort of defect wasn't checked systematically, but donors' levels deeper than 0.1 eV were 0.4 eV from measured ones on average, and anion vacancies' 0.6 eV; formation energies were 0.5 eV off for Schottky and Frenkel pairs, nearly all in halides, and a like calculation of neutral oxygen vacancies was 0.8 eV off."}}, "run_times": {"this_property": ["Our DFT code, r²SCAN single point, 2 runs (16 atoms): 10 s (24 k-points) and 51 s (96 k-points) on 4 vCPUs.", "Our DFT code, r²SCAN single point with band energies, 2 runs (16 atoms): 12 s (54 k-points, bands at 4 k-points) and 19 s (48 k-points, bands at 74 k-points) on 16 vCPUs (Intel Xeon).", "Our DFT code, r²SCAN single point with band energies (16 atoms, 48 k-points, bands at 4 k-points): 52 s on 4 vCPUs (Intel Xeon Platinum 8488C).", "Our DFT code, HSE06 single point with band energies (16 atoms, 36 k-points, bands at 1 k-point): 3.7 min on 32 vCPUs (Intel Xeon).", "Our DFT code, HSE06 single point (16 atoms, 36 k-points): 1.9 min on 32 vCPUs (Intel Xeon).", "Our DFT code, r²SCAN DFPT permittivity and Born charges with their ground state (16 atoms, 3×3×3 k-mesh): 8.8 min on 16 vCPUs (AMD EPYC).", "Our DFT code, r²SCAN DFPT Γ-point phonons with their ground state (16 atoms, 3×3×3 k-mesh): 1.7 h on 16 vCPUs (AMD EPYC).", "pydefect, finite-size charge corrections, 14 runs: 2 to 4 s each on 4 vCPUs (Intel Xeon), summing to 34 s.", "Its runs, timed or not, include those on the perfect crystal, and any on an element, but not those behind its hull of competing phases."]}}